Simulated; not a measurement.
{"formula": "VRu2Ir6", "space_group": "C2/m", "property": "Mössbauer parameters", "of": {"nucleus": "99Ru"}, "method": {"name": "r²SCAN", "program": "dft", "known_error": "In our tests its isomer shifts missed 11 measured ones by 0.06 mm/s on average, of a range of 1.9."}, "notes": ["The parameters are for atoms at rest. Velocities are for the γ ray of 89.4 keV. The coupling is eQVzz, for the excited level's tabulated quadrupole moment Q of +231 mb (Stone, IAEA, INDC(NDS)-0833, 2021).", "The isomer shift is against Ru metal, from the density at the nucleus by a straight line that is fitted to the measured shifts of 11 sites. Four of those are complex ions, which we calculated in salts of our own choice. We haven't compared this nucleus's calculated couplings with measured ones.", "Spin–orbit coupling is left out, which can move the gradients at and beside Ir. In our tests it moved some heavy elements' by next to nothing, and Bi's in Bi₂Se₃ by over half.", "Where the asymmetry is near 1, the signs and Vzz's axis say little."], "structure": {"cell": {"a": 11.438, "b": 3.821, "c": 6.033, "beta": 108.41}, "sites": [["V", "2a", 0, 0, 0], ["Ru", "4i", 0.4439, 0, 0.6668], ["Ir", "4i", 0.1082, 0, 0.6674], ["Ir", "4i", 0.2191, 0, 0.3304], ["Ir", "4i", 0.3389, 0, 0.0023]], "relaxed_in": "r²SCAN", "starting_structure": "a calculated one from the Alexandria database"}, "values": {"sites": {"Ru": {"isomer_shift_mm_per_s": -0.1, "quadrupole_coupling_mm_per_s": 0.14, "Vzz_1e21_V_per_m2": 1.78, "asymmetry": 0.89, "Vzz_axis": "at 25° to its shortest bond (to Ir)"}}}, "ground_state": {"method": "r²SCAN", "program": "dft", "energy_above_hull_meV_per_atom": 87, "magnetic_order": "none"}, "notes_on_the_results": {"notes": ["By Löwdin's projections, Ru's d orbitals hold 7.24 electrons, and dxy + dx²−y² − (dxz + dyz)/2 − dz² is 0.00, with z along the axis of Vzz. These counts move charge from anions to cations, so they compare only between sites with like neighbours, and to about 0.03 electron. A positive imbalance makes Vzz more positive, but uneven p orbitals, which aren't counted, often outweigh it."]}, "run_times": {"this_property": ["r²SCAN single point with electric field gradients, 2 runs (9 atoms): 45 s (1,617 k-points) and 87 s (3,402 k-points) on 16 vCPUs (Intel Xeon).", "r²SCAN single point (9 atoms, 784 k-points): 27 s on 16 vCPUs (Intel Xeon).", "Together these used 42 vCPU-minutes."]}}